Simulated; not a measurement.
{"formula": "In3AlSb4", "space_group": "P-43m", "property": "core-level shift in X-ray photoemission", "of": {"line": "In 3d", "reference": "indium, in space group 139"}, "method": {"name": "r²SCAN without spin–orbit coupling, with a core electron taken out of one atom in a supercell of 32 atoms, and the valence electrons relaxed (ΔSCF). Our own script subtracts the reference crystal's result", "program": "VASP 6.6.1, with our DFT code and pydefect 0.10.1 for a charged supercell's images", "known_error": "In our tests on 31 lines of mostly covalent crystals with a gap and no oxygen or halogen, it missed the measured shifts by 0.3 eV on average, usually too high, and by about 0.9 in diamond, AlN and ZnS, while in ionic oxides most shifts were about 1 eV too high."}, "notes": ["The hole leaves the supercell charged. The screening part includes a correction of +0.15 eV for its periodic images, with the electrons' permittivity of 13.3 that our DFT code gives in r²SCAN.", "Counted from the valence band's top, as the known error's measurements of such crystals are too, a shift tells as much of that top as of the atom's charge. Counted from the Fermi level, as most spectra are, the line would lie higher by up to that top's real distance from the conduction band. The top is r²SCAN's, whose error differs between kinds of state, so a small shift between two crystals with unlike tops may be the functional's.", "If the valence band's top is mainly of the p states of Sb, spin–orbit coupling would raise it, and the shift with it, by tenths of an eV.", "A positive shift is a higher binding energy than the reference's. The initial-state part is from the level's depth in the ground state, and the screening part is positive where the hole is screened less well than in the reference. Satellites, vibrations and surfaces are left out.", "The level's depth is from the crystal's own cell, and the screening part from two runs of the supercell with the same settings, with the hole and without. There the hole's atom is a species of its own, and the others may have softer PAW files.", "The reference was calculated at its measured structure.", "The remaining notes are on the crystal's structure and ground state.", "Without spin–orbit coupling, a narrow gap in r²SCAN+rVV10 of a compound of Sb, Te, Hg or Tl can be too wide as well as too narrow.", "With spin–orbit coupling a gap in r²SCAN+rVV10 is usually too narrow, so it needn't be nearer the real one than the gap without."], "structure": {"cell": {"a": 6.427}, "sites": [["In", "3c", 0, 0.5, 0.5], ["Al", "1a", 0, 0, 0], ["Sb", "4e", 0.2415, 0.2415, 0.2415]], "relaxed_in": "r²SCAN+rVV10", "starting_structure": "an ordered model of a disordered alloy, made by putting other elements into a structure from the Materials Project or the Crystallography Open Database and relaxing it with the learned potential PET-OMat"}, "values": {"binding_energy_from_the_valence_band_top_eV": 444.04, "binding_energy_shift_eV": 0.14, "initial_state_part_eV": -0.26, "screening_part_eV": 0.4, "counted_from": "the valence band's top", "reference_counted_from": "the Fermi level"}, "ground_state": {"method": "r²SCAN+rVV10", "program": "our DFT code", "energy_above_hull_meV_per_atom": 6, "magnetic_order": "none"}, "notes_on_the_results": {"notes": ["The remaining notes are on the crystal's structure and ground state.", "Another structure of this formula, one built by analogy with a form of In₃GaSb₄, in space group I-42m, lies 5 meV per atom below the crystal."]}, "run_times": {"this_property": ["Our DFT code, r²SCAN DFPT permittivity and Born charges with their ground state (8 atoms, 128 k-points, further k-points of its own for the field's response): 32 s on 16 vCPUs (AMD EPYC).", "pydefect, image-charge correction: 2 s on 4 vCPUs (AMD EPYC).", "Its runs, timed or not, include those on its reference."]}}